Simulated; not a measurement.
{"formula": "TaTe4I", "space_group": "P-1", "property": "effective masses", "method": {"name": "r²SCAN+rVV10 without spin–orbit coupling or phonons, as the bare bands' conductivity masses, averaged over each edge's carriers at 300 K", "program": "The DFT code and BoltzTraP2 26.3.1", "known_error": "In our tests against HSE06 with spin–orbit coupling, r²SCAN's mean masses were 8% off for the electrons of 12 semiconductors and 13% off for the holes of nine, which were mostly too light."}, "notes": ["A carrier's mass is the harmonic mean over directions.", "The distance to the next band is the least at one k-point, among the states within 0.1 eV of the edge.", "Spin–orbit coupling on its heavy atoms can change the masses markedly.", "Coordinates of k are in the reciprocal axes of the conventional cell."], "caution": "Some of these results are doubtful; see the notes after them.", "structure": {"cell": {"a": 6.729, "b": 7.918, "c": 8.568, "alpha": 112.53, "beta": 102.53, "gamma": 101.03}, "sites": [["Ta", "2i", 0.2495, 0.0013, 0.4989], ["Te", "2i", 0.0315, 0.8773, 0.7069], ["Te", "2i", 0.1198, 0.3288, 0.6704], ["Te", "2i", 0.3836, 0.8568, 0.1916], ["Te", "2i", 0.4614, 0.7483, 0.5751], ["I", "2i", 0.2489, 0.4004, 0.0728]], "relaxed_in": "r²SCAN+rVV10", "starting_structure": "a calculated one from the Materials Project"}, "values": {"electron_mass_mₑ": 0.86, "electron_masses_by_direction_mₑ": {"at 4° from a": 0.41, "at 24° from [011]": 1.7, "at 7° from [01−1]": 2.2}, "electron_mass_within_layers_mₑ": 0.66, "electron_density_of_states_mass_mₑ": 2.0, "effective_density_of_conduction_states_at_300_K_per_cm3": 7.2e+19, "conduction_bottom_at": "near k = (0.2, −0.13, 0.04)", "distance_to_the_next_conduction_band_eV": 0.64, "hole_mass_mₑ": 0.72, "hole_masses_by_direction_mₑ": {"at 7° from [011]": 0.37, "at 20° from the normal to the bc plane": 1.2, "at 10° from [1−11]": 1.5}, "hole_mass_within_layers_mₑ": 0.57, "hole_density_of_states_mass_mₑ": 0.86, "effective_density_of_valence_states_at_300_K_per_cm3": 2e+19, "valence_top_at": "zone-boundary point k = (0, 0.5, −0.5)", "distance_to_the_next_valence_band_eV": 0.25}, "ground_state": {"method": "r²SCAN+rVV10", "program": "dft", "energy_above_hull_meV_per_atom": 0, "magnetic_order": "none"}, "notes_on_the_results": {"notes": ["HSE06 puts the conduction bottom at zone-boundary point k = (0, 0.5, −0.5), so the electrons' masses may differ from these.", "The remaining notes are on the crystal's structure and ground state.", "In r²SCAN+rVV10, a gap as narrow as this crystal's is often half the real one, or less."]}, "run_times": {"this_property": ["r²SCAN+rVV10 single point with band energies, 6 runs (12 atoms, 72 k-points): from 10 s (bands at 1 k-point) to 37 s (bands at 320 k-points) on 16 vCPUs (AMD EPYC), summing to 2.4 min.", "BoltzTraP2, band interpolation and Boltzmann transport (12 atoms, 4 bands, 577 irreducible k-points): 5 s on 4 vCPUs (Intel Xeon).", "Together these used 39 vCPU-minutes."]}}